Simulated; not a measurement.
{"subject": "A step of wet etching: the Si–Si bond of Si(SiH₃)(OH)₂–SiH₃, attacked in water by OH⁻ with N(CH₃)₄⁺, with 3 further water molecules", "context": "The cluster is a free molecule that stands for one site of silicon, with no lattice to hold it. The etchant is met in concentrated TMAH. Clusters and etchants are crossed systematically, so this needn't be a workable etch, and one step's rate isn't a film's etch rate.", "cluster_smiles": "O[Si:1](O)([SiH3])[SiH3:2]", "etchant_smiles": "[OH-:3].C[N+](C)(C)C", "numbered_atoms": "1 is the centre, 2 leaves it, and 3 or an atom like it attacks. Protons on N, O, S and halogens are free to move, so the names are of the starting forms.", "total_charge": 0, "method": {"search": "A learned potential (OrbMol-v2), with a correction for the solvent that we fitted to DFT, searched at random for the complexes, intermediates and saddles, with protons passing directly or by way of the other molecules. It kept only paths on which the named etchant breaks the named bond, though a water may bind the centre too, and which leave the cluster's other bonds whole. So an attack by another of the molecules, on another bond or on a capping group may be faster. Most of that search ran on a quicker network that we taught to copy the potential, which then refined the lowest. All structures are closed shells, so no path by way of radicals, or of the solid's own electrons and holes, was searched.", "structures_and_vibrations": "B3LYP-D4 in PySCF, in a C-PCM continuum of water with SMD's radii (but at least 2 Å for metals), then converged the lowest candidates, followed each saddle downhill to both its ends by relaxations in short steps, and gave the vibrations, by differences of its forces. Its basis is def2-SVP on H to F, and def2-TZVP on heavier atoms without the main groups' f functions, with diffuse functions on N, chalcogens and halogens. Every structure, vibration and energy here is from DFT or beyond. ", "energies": "Final energies are single points by PySCF, in the def2-TZVPD basis with density fitting, in SMD's continuum of water at 25 °C, with SMD18's radii for Br and I and at least 2 Å for each metal. Elements past Kr have def2's scalar-relativistic core potentials, and there is no other relativity, no spin–orbit coupling and no counterpoise correction. The second continuum is C-PCM, with 1.2 times the van der Waals radii (1.32 Å for H, and at least 2.4 Å for metals) and no surface tensions. The values in a vacuum are on the same structures. There most ions with two or more negative charges don't bind their last electrons, which only the basis holds in. CCSD(T) is a composite estimate of its basis limit in a vacuum, with ωB97M-V's solvation energy added: Hartree–Fock in quadruple zeta, MP2's correlation extrapolated from triple and quadruple zeta (both by PySCF), and Psi4's DLPNO-CCSD(T) less its local MP2 in triple zeta, with its normal cut-offs, but for a tight one on pairs and looser ones on triples. The bases are jun-cc-pV(n+d)Z for H, B to F and Al to Cl, cc-pwCVnZ for the d block, and aug-cc-pwCVnZ less its highest diffuse shell for the heavier p block, with core potentials from Cu on. The d block's outer cores and the heavier p block's d shells are correlated, and other cores are frozen. On 14 small reactions of ours, the local approximation was 0.014 eV (0.6% of their mean size) from canonical CCSD(T) on average, and at most 0.04 eV (3%), and bound every complex a little too weakly.", "charges_and_bond_orders": "Charges, Wiberg's bond orders (both in intrinsic atomic orbitals) and frontier levels are ωB97M-V's in SMD. Atoms are numbered by their lines in that point's own structure, and angles are in degrees.", "free_energies": "A free energy adds to each method's energy the zero-point and thermal terms of a rigid rotor and harmonic oscillator, with Grimme's free-rotor entropy for soft modes, at 1 mol/L. Each state is the lowest arrangement that was found for it, with no symmetry number or entropy of conformers, so values are for one bond. Changes of conformer and of hydrogen bonds, the moves of protons away from an intermediate's centre or within the reactants' and products' complexes, and a metal's uptake of water are all taken to be fast.", "barriers_and_rates": "The barrier is the largest rise in free energy along the path, from the separate reactants, their complex, or any intermediate that is reached before that rise's top. B3LYP-D4, with estimated thermal terms, judges which minima off the path are so reached. But where such a minimum seemed deep enough to raise the barrier, and its way in lay within about 30 kJ/mol of that top, ωB97M-V at 25 °C settles it for all methods. Every method's barrier is along the path that is lowest by ωB97M-V, which needn't be its own lowest. Rates are Eyring's, with no tunnelling or recrossing. The continuum is that of pure water at 25 °C at every temperature, which is a rough stand-in for a hot or concentrated bath, and its own entropy is counted in the energy. Bringing molecules together costs a gas's entropy here, so a barrier from the separate reactants probably grows too fast with temperature, by roughly 15 kJ/mol in 100 K, and these rates give no reliable activation energy."}, "known_errors": "These calculations missed their check against measurements, in every method. On 31 measured rates of molecules in water, ωB97M-V's barriers are 13 kJ/mol (17%) off on average, which is over a hundredfold in rate. It orders 49 of 53 clearly different pairs of molecules' rates rightly, but its differences are about as far off as the measured ones are large. Against 19 etch rates of Si, Ge and their compounds, each taken as one site's barrier, it's 27 kJ/mol (30%) off, and orders only 16 of 21 clear pairs rightly, so it doesn't predict selectivities. Its 22 activation energies are 30 kJ/mol (51%) too low on average. No molecule tested an oxidation, fluoride's attack on Si, or any bond of Si or Ge but Si–O, and nothing tested HfO₂, ZrO₂, a low-k film or any III–V compound but AlN. For Si–Si and Si–H bonds, ωB97M-V's barriers are 4 kJ/mol (5%) off on average against five etch rates of silicon, in baths with no oxidant. Water's own path also runs in such a bath, so a barrier above water's doesn't mean that this etchant slows the step. In our own tests, three new searches in place of the one, with an earlier and less thorough way of following them up, moved 102 barriers by 4 kJ/mol (6%) on average, 13 of them by over 10, and by at most 26. Converging and vibrating the structures again in a triple-zeta basis on every atom moved 21 smaller cases' barriers by 1.2 kJ/mol (1.4%) on average, and by at most 4. The forces leave out the grid's response. Adding it, on a finer grid, moved 34 structures' free energies by 0.3 kJ/mol on average (0.4% of a typical barrier), and by at most 3.", "separate_reactants": {"about": "The zero of every level is the cluster alone at 1 mol/L, and the etchant together with its waters at 1 mol/L, each in the continuum. That leaves out the coming together of C₄H₁₂N⁺ and OH⁻ from a dilute bath, whose free energy is +6 kJ/mol by ωB97M-V at 1 mol/L, from three waters round each.", "cluster": {"centre": "Si2", "centre's_charge": 1.08, "centre's_neighbours": [{"atoms": "Si2–Si5", "group": "SiH₃, which leaves", "length_ang": 2.353, "bond_order": 0.93, "charge": 0.33}, {"atoms": "Si2–O1", "group": "OH", "length_ang": 1.664, "bond_order": 0.75, "charge": -0.91, "hydrogen_bonds_accepted": 0, "angle_from_the_leaving_atom": 111}, {"atoms": "Si2–O3", "group": "OH", "length_ang": 1.664, "bond_order": 0.75, "charge": -0.91, "hydrogen_bonds_accepted": 0, "angle_from_the_leaving_atom": 104}, {"atoms": "Si2–Si4", "group": "SiH₃", "length_ang": 2.353, "bond_order": 0.93, "charge": 0.33, "angle_from_the_leaving_atom": 115}], "highest_filled_eV": -9.265, "lowest_empty_eV": 0.773}, "etchant_with_its_waters": {"molecules": "C₄H₁₂N⁺ + OH⁻ + 3 H₂O", "highest_filled_eV": -9.823}}, "mechanism": "associative: the centre takes a new group, and the bond breaks afterwards", "lowest_path_found": [{"point": "the reactants' complex", "molecules": "Si₃H₇O₂⁻ + C₄H₁₂N⁺ + 4 H₂O", "free_energy_at_25_C_kJ_per_mol": {"ωB97M-V": -26.3, "PBE0-D3(BJ)": -28.1, "r²SCAN-D4": -30.7, "LC-ωPBE-D3(BJ)": -23.1, "ωB97M-V in C-PCM": -35.3}, "energy_without_thermal_terms_by_ωB97M-V_kJ_per_mol": -87.6, "centre": "Si2", "centre's_charge": 1.09, "centre's_neighbours": [{"atoms": "Si2–Si5", "group": "SiH₃, which leaves", "length_ang": 2.366, "bond_order": 0.91, "charge": 0.28}, {"atoms": "Si2–O1", "group": "OH", "length_ang": 1.669, "bond_order": 0.73, "charge": -0.93, "hydrogen_bonds_accepted": 0, "angle_from_the_leaving_atom": 104}, {"atoms": "Si2–O3", "group": "O", "length_ang": 1.61, "bond_order": 0.91, "charge": -1.02, "hydrogen_bonds_accepted": 3, "angle_from_the_leaving_atom": 112}, {"atoms": "Si2–Si4", "group": "SiH₃", "length_ang": 2.372, "bond_order": 0.89, "charge": 0.26, "angle_from_the_leaving_atom": 110}]}, {"point": "saddle 1", "what": "Between the two ends of its descents, Si2–O6 forms.", "unstable_mode_per_cm": "99i", "that_mode_mostly_changes": ["Si2–O6"], "free_energy_at_25_C_kJ_per_mol": {"ωB97M-V": 26.5, "PBE0-D3(BJ)": 31.8, "r²SCAN-D4": 27.1, "LC-ωPBE-D3(BJ)": 33.7, "ωB97M-V in C-PCM": 16.7}, "energy_without_thermal_terms_by_ωB97M-V_kJ_per_mol": -49.3, "centre": "Si2", "centre's_charge": 1.08, "centre's_neighbours": [{"atoms": "Si2–Si5", "group": "SiH₃, which leaves", "length_ang": 2.337, "bond_order": 0.93, "charge": 0.33}, {"atoms": "Si2–O1", "group": "OH", "length_ang": 1.672, "bond_order": 0.73, "charge": -0.92, "hydrogen_bonds_accepted": 0, "angle_from_the_leaving_atom": 119}, {"atoms": "Si2–O3", "group": "OH", "length_ang": 1.712, "bond_order": 0.65, "charge": -0.94, "hydrogen_bonds_accepted": 0, "angle_from_the_leaving_atom": 99}, {"atoms": "Si2–Si4", "group": "SiH₃", "length_ang": 2.349, "bond_order": 0.91, "charge": 0.3, "angle_from_the_leaving_atom": 118}, {"atoms": "Si2–O6", "group": "OH", "length_ang": 2.393, "bond_order": 0.19, "charge": -0.9, "hydrogen_bonds_accepted": 2, "angle_from_the_leaving_atom": 75}]}, {"point": "intermediate 1", "what": "an adduct", "molecules": "Si₃H₉O₃⁻ + C₄H₁₂N⁺ + 3 H₂O", "free_energy_at_25_C_kJ_per_mol": {"ωB97M-V": 4.5, "PBE0-D3(BJ)": 12.9, "r²SCAN-D4": 8.4, "LC-ωPBE-D3(BJ)": 13.9, "ωB97M-V in C-PCM": -1.3}, "energy_without_thermal_terms_by_ωB97M-V_kJ_per_mol": -71.8, "centre": "Si2", "centre's_charge": 1.12, "centre's_neighbours": [{"atoms": "Si2–Si5", "group": "SiH₃, which leaves", "length_ang": 2.366, "bond_order": 0.89, "charge": 0.27}, {"atoms": "Si2–O1", "group": "OH", "length_ang": 1.69, "bond_order": 0.7, "charge": -0.92, "hydrogen_bonds_accepted": 0, "angle_from_the_leaving_atom": 122}, {"atoms": "Si2–O3", "group": "OH", "length_ang": 1.774, "bond_order": 0.56, "charge": -0.96, "hydrogen_bonds_accepted": 0, "angle_from_the_leaving_atom": 91}, {"atoms": "Si2–Si4", "group": "SiH₃", "length_ang": 2.369, "bond_order": 0.89, "charge": 0.27, "angle_from_the_leaving_atom": 121}, {"atoms": "Si2–O6", "group": "OH", "length_ang": 1.927, "bond_order": 0.41, "charge": -0.86, "hydrogen_bonds_accepted": 2, "angle_from_the_leaving_atom": 86}]}, {"point": "saddle 2", "what": "Between the two ends of its descents, Si2–Si5 breaks.", "unstable_mode_per_cm": "87i", "that_mode_mostly_changes": ["Si2–Si5"], "free_energy_at_25_C_kJ_per_mol": {"ωB97M-V": -3.6, "PBE0-D3(BJ)": 3.2, "r²SCAN-D4": 4.4, "LC-ωPBE-D3(BJ)": 13.0, "ωB97M-V in C-PCM": -9.5}, "energy_without_thermal_terms_by_ωB97M-V_kJ_per_mol": -74.9, "note": "By ωB97M-V, with the thermal terms, it lies under a neighbouring minimum, and so is no barrier from that side.", "centre": "Si2", "centre's_charge": 1.38, "centre's_neighbours": [{"atoms": "Si2–Si5", "group": "SiH₃, which leaves", "length_ang": 2.951, "bond_order": 0.39, "charge": -0.14}, {"atoms": "Si2–O1", "group": "OH", "length_ang": 1.676, "bond_order": 0.71, "charge": -0.91, "hydrogen_bonds_accepted": 0, "angle_from_the_leaving_atom": 86}, {"atoms": "Si2–O3", "group": "OH", "length_ang": 1.716, "bond_order": 0.61, "charge": -0.89, "hydrogen_bonds_accepted": 1, "angle_from_the_leaving_atom": 178}, {"atoms": "Si2–Si4", "group": "SiH₃", "length_ang": 2.328, "bond_order": 0.91, "charge": 0.29, "angle_from_the_leaving_atom": 80}, {"atoms": "Si2–O6", "group": "OH", "length_ang": 1.682, "bond_order": 0.68, "charge": -0.87, "hydrogen_bonds_accepted": 1, "angle_from_the_leaving_atom": 84}]}, {"point": "intermediate 2", "what": "an intermediate with the bond broken and a new group on the centre", "molecules": "Si₂H₆O₃ + C₄H₁₂N⁺ + SiH₃⁻ + 3 H₂O", "free_energy_at_25_C_kJ_per_mol": {"ωB97M-V": -28.0, "PBE0-D3(BJ)": -19.7, "r²SCAN-D4": -22.7, "LC-ωPBE-D3(BJ)": -5.8, "ωB97M-V in C-PCM": -36.7}, "energy_without_thermal_terms_by_ωB97M-V_kJ_per_mol": -96.7, "centre": "Si2", "centre's_charge": 1.51, "centre's_neighbours": [{"atoms": "Si2–Si5", "group": "SiH₃, which leaves", "length_ang": 4.155, "bond_order": 0, "charge": -0.29}, {"atoms": "Si2–O1", "group": "OH", "length_ang": 1.647, "bond_order": 0.78, "charge": -0.93, "hydrogen_bonds_accepted": 0, "angle_from_the_leaving_atom": 153}, {"atoms": "Si2–O3", "group": "OH", "length_ang": 1.645, "bond_order": 0.77, "charge": -0.94, "hydrogen_bonds_accepted": 0, "angle_from_the_leaving_atom": 88}, {"atoms": "Si2–Si4", "group": "SiH₃", "length_ang": 2.34, "bond_order": 0.92, "charge": 0.31, "angle_from_the_leaving_atom": 81}, {"atoms": "Si2–O6", "group": "OH", "length_ang": 1.654, "bond_order": 0.72, "charge": -0.91, "hydrogen_bonds_accepted": 1, "angle_from_the_leaving_atom": 47}]}, {"point": "saddle 3", "what": "Between the two ends of its descents, H23 moves from O6 to Si5.", "unstable_mode_per_cm": "1058i", "that_mode_mostly_changes": ["O6–H23", "Si5–H23"], "free_energy_at_25_C_kJ_per_mol": {"ωB97M-V": -25.5, "PBE0-D3(BJ)": -20.0, "r²SCAN-D4": -30.5, "LC-ωPBE-D3(BJ)": -8.2, "ωB97M-V in C-PCM": -36.9}, "energy_without_thermal_terms_by_ωB97M-V_kJ_per_mol": -82.2, "centre": "Si2", "centre's_charge": 1.5, "centre's_neighbours": [{"atoms": "Si2–Si5", "group": "SiH₃, which leaves", "length_ang": 4.117, "bond_order": 0, "charge": -0.06}, {"atoms": "Si2–O1", "group": "OH", "length_ang": 1.66, "bond_order": 0.75, "charge": -0.93, "hydrogen_bonds_accepted": 0, "angle_from_the_leaving_atom": 138}, {"atoms": "Si2–O3", "group": "OH", "length_ang": 1.657, "bond_order": 0.74, "charge": -0.94, "hydrogen_bonds_accepted": 0, "angle_from_the_leaving_atom": 111}, {"atoms": "Si2–Si4", "group": "SiH₃", "length_ang": 2.345, "bond_order": 0.91, "charge": 0.29, "angle_from_the_leaving_atom": 73}, {"atoms": "Si2–O6", "group": "OH", "length_ang": 1.627, "bond_order": 0.81, "charge": -0.97, "hydrogen_bonds_accepted": 1, "angle_from_the_leaving_atom": 41}], "other_changing_bonds": [{"atoms": "Si5–H23", "length_ang": 1.882, "bond_order": 0.5}, {"atoms": "O6–H23", "length_ang": 1.198, "bond_order": 0.42}]}, {"point": "the products' complex", "molecules": "Si₂H₅O₃⁻ + C₄H₁₂N⁺ + SiH₄ + 3 H₂O", "free_energy_at_25_C_kJ_per_mol": {"ωB97M-V": -131.9, "PBE0-D3(BJ)": -109.4, "r²SCAN-D4": -123.9, "LC-ωPBE-D3(BJ)": -116.5, "ωB97M-V in C-PCM": -137.4}, "energy_without_thermal_terms_by_ωB97M-V_kJ_per_mol": -189.9, "centre": "Si2", "centre's_charge": 1.51, "centre's_neighbours": [{"atoms": "Si2–Si5", "group": "SiH₄, which leaves", "length_ang": 4.481, "bond_order": 0, "charge": 0.57}, {"atoms": "Si2–O1", "group": "OH", "length_ang": 1.682, "bond_order": 0.67, "charge": -0.93, "hydrogen_bonds_accepted": 0}, {"atoms": "Si2–O3", "group": "O", "length_ang": 1.592, "bond_order": 0.97, "charge": -1.07, "hydrogen_bonds_accepted": 2}, {"atoms": "Si2–Si4", "group": "SiH₃", "length_ang": 2.355, "bond_order": 0.87, "charge": 0.23}, {"atoms": "Si2–O6", "group": "OH", "length_ang": 1.658, "bond_order": 0.73, "charge": -0.93, "hydrogen_bonds_accepted": 0}], "imaginary_modes_counted_as_real_per_cm": ["10i"]}], "barrier": {"at_25_C_kJ_per_mol": {"ωB97M-V": 52.8, "PBE0-D3(BJ)": 59.9, "r²SCAN-D4": 57.8, "LC-ωPBE-D3(BJ)": 56.8, "ωB97M-V in C-PCM": 52.0}, "range_over_the_methods_kJ_per_mol": 7.9, "that_range_as_percent_of_ωB97M-V's_barrier": 15, "by_ωB97M-V_it_runs": "from the reactants' complex to saddle 1", "its_parts_by_ωB97M-V_kJ_per_mol": {"energy_in_a_vacuum": 46.8, "the_continuum": -8.5, "zero_point_energy": 3.5, "thermal_enthalpy": -7.3, "minus_T_times_entropy": 18.2}, "the_same_rise_by_the_structures'_B3LYP-D4_kJ_per_mol": 70.4}, "rates": [{"celsius": 25, "barrier_by_ωB97M-V_kJ_per_mol": 52.8, "log10_of_the_rate_per_second_with_1_mol_per_L_of_etchant_with_its_parts_together": {"ωB97M-V": 3.6, "PBE0-D3(BJ)": 2.3, "r²SCAN-D4": 2.7, "LC-ωPBE-D3(BJ)": 2.8, "ωB97M-V in C-PCM": 3.7}}, {"celsius": 80, "barrier_by_ωB97M-V_kJ_per_mol": 55.1, "log10_of_the_rate_per_second_with_1_mol_per_L_of_etchant_with_its_parts_together": {"ωB97M-V": 4.7, "PBE0-D3(BJ)": 3.7, "r²SCAN-D4": 4.0, "LC-ωPBE-D3(BJ)": 4.1, "ωB97M-V in C-PCM": 4.8}}], "net_reaction": {"about": "That bond's reaction with the neutral reagent, between separate molecules in the continuum with no explicit water, each at 1 mol/L but for water, which is pure. Against eight measured equilibria, ωB97M-V's net reactions are 28 kJ/mol (109%) too favourable for the four in which HF replaces a borate's OH, and 6 (47%) off on average for the rest.", "smiles": "O + O[Si](O)([SiH3])[SiH3] >> O[Si](O)(O)[SiH3] + [SiH4]", "free_energy_at_25_C_kJ_per_mol": {"ωB97M-V": -127.6, "PBE0-D3(BJ)": -106.6, "r²SCAN-D4": -122.2, "LC-ωPBE-D3(BJ)": -113.1, "CCSD(T)": -122.5, "ωB97M-V in C-PCM": -131.7}, "energy_without_thermal_terms_by_ωB97M-V_kJ_per_mol": -112.7}, "starts_in_the_search": 8853, "series": ["Si–SiH₃, with OH or SiH₃ on the centre, in which what changes is the number of SiH₃ groups on the centre", "Si(SiH₃)–SiH₃, with H or OH on the centre, in which what changes is the number of OH groups on the centre", "Si(SiH₃)–SiH₃, with OH or F on the centre, in which what changes is the number of F groups on the centre", "M(OH)₂ with two M′H₃ groups, one of which leaves, in which what changes is the elements M and M′", "Si(SiH₃)(OH)₂–SiH₃ with each etchant"], "structures_ang": {"the separate cluster": ["O -1.272 -1.494 0.429", "Si -0.250 -0.180 0.429", "O -0.117 0.490 1.946", "Si -1.259 1.321 -1.077", "Si 1.951 -0.820 -0.104", "H -1.014 -2.288 0.924", "H -0.899 0.903 2.347", "H -2.605 1.724 -0.587", "H -0.422 2.542 -1.217", "H -1.409 0.693 -2.417", "H 2.867 0.349 -0.034", "H 1.998 -1.378 -1.482", "H 2.433 -1.861 0.844"], "the reactants' complex": ["O -0.134 1.606 -1.179", "Si -0.490 0.171 -1.955", "O -1.224 -0.910 -1.013", "Si -1.863 0.700 -3.816", "Si 1.610 -0.607 -2.718", "O -3.510 -2.020 -1.823", "C 0.609 1.283 2.651", "N 1.721 0.381 2.207", "C 2.631 0.099 3.363", "C 2.496 1.052 1.112", "C 1.146 -0.906 1.696", "O -0.055 -3.228 -0.469", "O -2.167 2.514 0.415", "O -2.521 -0.087 1.125", "H -0.864 2.008 -0.644", "H -2.639 -1.610 -1.553", "H -3.164 1.296 -3.392", "H -2.183 -0.499 -4.644", "H -1.214 1.688 -4.728", "H 2.509 -1.010 -1.600", "H 2.336 0.421 -3.518", "H 1.441 -1.799 -3.599", "H -3.321 -2.473 -2.657", "H -0.041 1.482 1.792", "H 0.047 0.777 3.445", "H 1.046 2.216 3.025", "H 3.436 -0.560 3.019", "H 3.042 1.049 3.724", "H 2.048 -0.390 4.153", "H 3.302 0.380 0.795", "H 1.813 1.253 0.279", "H 2.910 1.989 1.505", "H 1.970 -1.549 1.367", "H 0.480 -0.684 0.857", "H 0.588 -1.383 2.509", "H -0.494 -3.869 -1.046", "H -0.495 -2.353 -0.680", "H -2.934 2.826 -0.087", "H -2.413 1.604 0.728", "H -3.424 -0.426 1.037", "H -2.030 -0.433 0.316"], "saddle 1": ["O -0.572 0.567 -1.633", "Si 0.918 0.249 -2.322", "O 1.312 1.834 -2.832", "Si 0.743 -0.991 -4.310", "Si 2.762 -0.146 -0.942", "O 0.573 -1.948 -1.436", "C -0.579 2.029 3.537", "N -0.625 1.658 2.086", "C 0.471 2.373 1.353", "C -1.951 2.054 1.510", "C -0.441 0.176 1.942", "O -1.953 -1.848 -1.212", "O -1.920 -3.098 1.295", "O 0.853 -2.913 0.993", "H -1.150 -0.204 -1.451", "H 0.669 2.263 -3.418", "H 0.901 -0.163 -5.544", "H -0.581 -1.667 -4.417", "H 1.783 -2.057 -4.382", "H 3.725 1.000 -0.901", "H 3.541 -1.319 -1.426", "H 2.378 -0.404 0.470", "H 0.995 -2.635 -1.970", "H -0.726 3.112 3.625", "H -1.379 1.490 4.059", "H 0.400 1.742 3.938", "H 0.330 3.452 1.484", "H 1.434 2.058 1.772", "H 0.409 2.106 0.293", "H -2.066 3.139 1.616", "H -1.970 1.769 0.453", "H -2.740 1.530 2.063", "H -0.459 -0.075 0.877", "H -1.259 -0.328 2.468", "H 0.525 -0.098 2.380", "H -2.417 -2.168 -1.999", "H -0.953 -2.036 -1.371", "H -0.936 -3.072 1.325", "H -2.108 -2.689 0.422", "H 1.280 -2.236 1.537", "H 0.785 -2.504 0.068"], "intermediate 1": ["O -0.843 -0.074 -1.202", "Si 0.651 -0.207 -1.980", "O 0.728 1.540 -2.274", "Si 0.603 -0.852 -4.259", "Si 2.696 -0.140 -0.792", "O 0.627 -2.087 -1.561", "C -0.280 2.436 3.603", "N -0.440 1.875 2.222", "C 0.603 2.462 1.320", "C -1.802 2.219 1.697", "C -0.284 0.385 2.263", "O -1.543 -3.540 -2.175", "O -2.280 -2.232 0.196", "O 0.343 -2.880 0.989", "H -1.235 -0.878 -0.812", "H -0.065 1.902 -2.699", "H 0.647 0.261 -5.256", "H -0.626 -1.642 -4.580", "H 1.749 -1.751 -4.603", "H 3.418 1.168 -0.769", "H 3.666 -1.137 -1.340", "H 2.501 -0.528 0.637", "H 1.399 -2.555 -1.912", "H -0.404 3.524 3.554", "H -1.047 1.992 4.250", "H 0.721 2.181 3.968", "H 0.486 3.552 1.316", "H 1.592 2.186 1.706", "H 0.459 2.060 0.311", "H -1.898 3.310 1.667", "H -1.901 1.797 0.690", "H -2.553 1.786 2.369", "H -0.392 0.000 1.244", "H -1.062 -0.029 2.915", "H 0.712 0.149 2.656", "H -1.920 -3.188 -2.994", "H -0.713 -3.005 -2.023", "H -1.449 -2.464 0.665", "H -2.226 -2.764 -0.627", "H 0.833 -2.269 1.559", "H 0.527 -2.566 0.059"], "saddle 2": ["O 2.467 -0.547 3.420", "Si 1.326 -0.610 2.193", "O 1.969 -1.996 1.414", "Si -0.805 -1.434 2.639", "Si 0.137 1.764 3.482", "O 1.600 0.444 0.911", "C -1.732 1.722 -0.319", "N -1.460 0.957 -1.579", "C -0.207 1.475 -2.219", "C -1.288 -0.496 -1.256", "C -2.612 1.127 -2.523", "O 1.740 -1.765 -2.824", "O 3.272 0.010 -1.279", "O 0.754 -3.189 -0.707", "H 2.344 0.192 4.033", "H 2.900 -1.934 1.146", "H -1.015 -1.424 4.114", "H -1.090 -2.830 2.174", "H -1.839 -0.561 2.027", "H -1.309 1.843 3.924", "H 0.205 3.014 2.618", "H 0.818 2.291 4.734", "H 1.342 1.363 1.071", "H -0.890 1.577 0.365", "H -1.842 2.783 -0.573", "H -2.655 1.337 0.130", "H -0.020 0.897 -3.131", "H -0.351 2.535 -2.459", "H 0.621 1.350 -1.513", "H -1.123 -1.042 -2.191", "H -2.195 -0.854 -0.757", "H -0.419 -0.602 -0.599", "H -3.516 0.733 -2.043", "H -2.393 0.571 -3.442", "H -2.729 2.195 -2.741", "H 0.995 -1.267 -3.192", "H 1.349 -2.307 -2.093", "H 2.749 -0.597 -1.848", "H 2.694 0.170 -0.502", "H 1.025 -4.119 -0.689", "H 1.183 -2.779 0.088"], "intermediate 2": ["O 2.487 0.964 -2.765", "Si 0.880 1.013 -2.406", "O 0.271 -0.502 -2.207", "Si -0.285 1.993 -4.184", "Si -2.402 2.456 -0.307", "O 0.736 1.909 -1.023", "C -0.089 -0.258 1.715", "N -1.139 -1.319 1.854", "C -2.266 -0.796 2.693", "C -0.547 -2.530 2.508", "C -1.658 -1.688 0.497", "O 1.935 -2.190 -0.875", "O 3.795 -0.176 -0.629", "O 2.678 1.751 0.902", "H 3.084 0.569 -2.083", "H 0.809 -1.157 -1.689", "H 0.038 1.329 -5.477", "H 0.056 3.436 -4.307", "H -1.751 1.881 -3.960", "H -3.186 3.631 -0.890", "H -2.979 2.529 1.106", "H -3.318 1.347 -0.820", "H -0.225 2.117 -0.731", "H 0.720 -0.646 1.088", "H -0.543 0.620 1.241", "H 0.286 -0.006 2.714", "H -3.024 -1.582 2.786", "H -1.869 -0.528 3.680", "H -2.686 0.087 2.198", "H 0.276 -2.896 1.883", "H -0.176 -2.244 3.500", "H -1.328 -3.294 2.597", "H -0.827 -2.079 -0.098", "H -2.072 -0.789 0.026", "H -2.436 -2.450 0.619", "H 2.670 -1.557 -0.690", "H 1.617 -2.472 -0.005", "H 4.754 -0.273 -0.530", "H 3.505 0.493 0.046", "H 2.291 1.463 1.743", "H 1.914 1.848 0.281"], "saddle 3": ["O 2.341 1.300 -2.498", "Si 0.781 0.835 -2.171", "O 0.708 -0.820 -2.150", "Si -0.578 1.541 -3.946", "Si -2.621 2.466 -0.524", "O 0.290 1.487 -0.764", "C 0.354 -1.595 1.395", "N -1.081 -1.344 1.751", "C -1.209 -0.001 2.405", "C -1.555 -2.406 2.696", "C -1.917 -1.373 0.506", "O 2.878 -1.950 -0.899", "O 3.841 0.559 -0.280", "O 1.959 1.661 1.313", "H 2.998 1.120 -1.785", "H 1.460 -1.297 -1.715", "H -0.068 1.060 -5.261", "H -0.656 3.026 -4.009", "H -1.964 1.024 -3.787", "H -3.068 3.647 -1.362", "H -3.105 2.909 0.843", "H -3.702 1.464 -0.876", "H -0.841 1.873 -0.672", "H 0.427 -2.580 0.921", "H 0.680 -0.814 0.702", "H 0.950 -1.566 2.315", "H -2.262 0.161 2.662", "H -0.588 0.005 3.309", "H -0.868 0.764 1.700", "H -1.454 -3.380 2.203", "H -0.936 -2.369 3.600", "H -2.605 -2.210 2.943", "H -1.815 -2.361 0.042", "H -1.557 -0.593 -0.172", "H -2.960 -1.184 0.784", "H 3.337 -1.116 -0.636", "H 3.478 -2.378 -1.528", "H 4.752 0.804 -0.060", "H 3.261 0.965 0.419", "H 1.636 1.065 2.005", "H 1.280 1.602 0.582"], "the products' complex": ["O 1.609 0.106 3.827", "Si 0.648 -0.121 2.466", "O 0.825 -1.629 1.987", "Si -1.570 0.386 3.073", "Si -0.628 3.812 0.738", "O 1.080 1.025 1.348", "C -1.883 -0.250 -1.329", "N -0.647 -0.375 -2.168", "C 0.100 0.924 -2.150", "C 0.224 -1.460 -1.611", "C -1.031 -0.711 -3.577", "O 3.171 0.315 -0.299", "O 2.859 -2.263 0.495", "O -1.274 -3.033 1.235", "H 1.713 1.021 4.129", "H 3.564 -2.578 1.078", "H -1.716 1.753 3.650", "H -2.055 -0.568 4.113", "H -2.521 0.294 1.931", "H -1.518 2.644 0.551", "H 0.508 3.748 -0.211", "H -1.404 5.051 0.467", "H -0.129 3.862 2.132", "H -1.585 0.000 -0.306", "H -2.510 0.544 -1.749", "H -2.414 -1.210 -1.347", "H 0.373 1.149 -1.114", "H 0.999 0.816 -2.767", "H -0.552 1.707 -2.554", "H 1.136 -1.519 -2.215", "H -0.328 -2.406 -1.656", "H 0.467 -1.214 -0.573", "H -1.583 -1.658 -3.572", "H -0.115 -0.805 -4.174", "H -1.660 0.097 -3.969", "H 2.887 0.372 -1.224", "H 1.832 0.812 0.742", "H 2.077 -2.047 1.108", "H 3.140 -0.654 -0.081", "H -0.480 -2.493 1.534", "H -1.610 -3.445 2.043"]}, "run_times": ["search by a learned potential (OrbMol-v2) plus a model of solvation (41 atoms): 1,312 s on 32 vCPUs (AMD EPYC).", "convergence of saddles, with the descents to their ends, by B3LYP-D4 in C-PCM water, in PySCF, 3 runs (41 atoms): 1,311 to 3,225 s each on 16 vCPUs (AMD EPYC).", "relaxation of the lowest candidates by B3LYP-D4 in C-PCM water, in PySCF, 5 runs (41 atoms): 90 to 1,675 s each on 16 vCPUs (AMD EPYC, Intel Xeon).", "vibrations by B3LYP-D4 in C-PCM water, in PySCF, 7 runs (41 atoms): 1,323 to 2,851 s each on 32 vCPUs (AMD EPYC, Intel Xeon).", "search by a learned potential (OrbMol-v2) plus a model of solvation, 3 runs (11 to 28 atoms): 25 to 2,044 s each on 16 vCPUs (AMD EPYC).", "relaxation of the lowest candidates by B3LYP-D4 in C-PCM water, in PySCF, 4 runs (3 to 13 atoms): 15 to 99 s each on 4 vCPUs (AMD EPYC).", "vibrations by B3LYP-D4 in C-PCM water, in PySCF, 4 runs (3 to 13 atoms): 7 to 368 s each on 4 vCPUs (AMD EPYC).", "relaxation of the lowest candidates by B3LYP-D4 in C-PCM water, in PySCF (28 atoms): 419 s on 8 vCPUs (AMD EPYC).", "vibrations by B3LYP-D4 in C-PCM water, in PySCF (28 atoms): 659 s on 16 vCPUs (AMD EPYC).", "search by a learned potential (OrbMol-v2) plus a model of solvation, 2 runs (3 to 5 atoms): 10 to 16 s each on 4 vCPUs (AMD EPYC).", "def2-TZVPD single points in PySCF, in four functionals in SMD water, and in ωB97M-V also in C-PCM and a vacuum, 7 runs (41 atoms): 1,316 to 1,971 s each on 8 vCPUs (AMD EPYC, Intel Xeon).", "def2-TZVPD single points in PySCF, in four functionals in SMD water, and in ωB97M-V also in C-PCM and a vacuum, 5 runs (3 to 28 atoms): 18 to 758 s each on 4 vCPUs (AMD EPYC, Intel Xeon)."]}